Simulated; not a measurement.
{"material": "amorphous SiO₂/largely crystalline HfO₂ with an oxide layer of 75% Nd and 25% In", "family": "dipole layers between amorphous silica and largely crystalline hafnia", "design": {"dopant": "In", "codopant": "Nd", "share": 75}, "added_cations_1e14_per_cm2": {"In": 1.81, "Nd": 5.44}, "method": "Learned potentials made this structure. NEP89 quenched the two films, and PET-MAD relaxed them, and then, with every mass set to 25 u, melted the middle of the stack at 5000 K, held it at 3200 K for 4.5 ps, cooled it to 1400 K in 9 ps and then to 100 K, and relaxed it. r²SCAN in our DFT code at 500 eV (PAW, Γ point, dipole correction) then relaxed it for up to 12 steps, towards 0.12 eV/Å. Atoms tagged 0 stayed where the potentials put them, and those tagged 2 moved as one body. The undoped stacks' and crystalline oxides' values were calculated beforehand in our DFT code, with the same PAW files. A threshold shift is the vacuum step of a blank, which is the same stack with a layer of HfO₂, less this stack's. The learned potential is poor for open 4f shells, so it melted La in place of Nd, and only the DFT relaxation tells the two apart. There Nd is trivalent, with its 4f electrons held in the core, so their levels are left out of the gap.", "check_against_measurements": "This method missed its check: for six elements, differences between mean shifts were 0.32 V off, where 0.25 was allowed and predicting no change gives 0.44. That supports a large change's direction, and not its size. The other quantities are unchecked. No measured shift was compared for In. No measured shift was compared for Nd.", "limits": "There is no silicon channel, gate metal or fixed charge, and the layer was put at the interface by hand. The potentials have no explicit long-range electrostatics. PET-MAD's energies favour large dipoles more than r²SCAN's do, so it probably exaggerates differences between layers. The slab's free faces can set its gap. The melt's height is fixed by an assumed volume for each oxide, which the added thickness mostly repeats.", "note": "This is one small glass. Its step scatters from glass to glass by 0.6 to 1.2 V, depending on the layer, so only the mean of many is a prediction. A state's shares are as our DFT code divides it among the atoms, and another division would give other shares.", "caution": "Some of these results are doubtful; see the notes after them.", "zero_of_the_shifts": "The blank only adds HfO₂ to HfO₂, which should shift nothing, yet its vacuum step lies 0.26 ± 0.05 V from that of the stack with no layer, for an unknown cause. So the zero of these shifts is unsure by about that much, and those from the blank were mostly more negative than the measured ones.", "threshold_shift_of_all_cells_V": {"mean": -0.506, "standard_error": 0.07, "cells": 128, "mean_from_the_stack_with_no_layer": -0.242}, "r2SCAN": {"vacuum_step_hafnia_less_silica_eV": -1.315, "slab_gap_eV": 3.806, "highest_filled_state_shares": {"O": 0.93, "Si": 0.0, "Hf": 0.05, "In": 0.01, "Nd": 0.0}, "lowest_empty_state_shares": {"O": 0.41, "Si": 0.0, "Hf": 0.57, "In": 0.01, "Nd": 0.01}, "threshold_shift_V": 0.581, "largest_force_left_eV_per_angstrom": 0.595, "dopants": {"In": {"effective_coordination_number": 4.98, "oxygen_bond_angstrom": 2.105, "share_of_its_oxygens_on_Si": 0.36, "share_of_its_oxygens_on_Hf": 0.73}, "Nd": {"effective_coordination_number": 5.78, "oxygen_bond_angstrom": 2.399, "share_of_its_oxygens_on_Si": 0.48, "share_of_its_oxygens_on_Hf": 0.66}}, "Si_O_Si_bridges": 40, "oxygens_on_one_Si": 16, "O_O_bonds": 0}, "structure_from_the_learned_potentials": {"cell_angstrom": [10.5, 10.5, 29.0], "elements": "O O Si O O O O O O O Si O O O Si Si O O Si Si O O Si Si O O Si O Si Si O Si Si Si Si Si O Si Si O Si O Si O O O O O Si O O O O O O Si O O O O O O O Si O O Si O O O O O O Hf Hf Hf O O O Hf O O O O O Hf O O O Hf Hf Hf O O O Hf O O O O O Hf O O O O O O O Hf O O O O Hf O Hf O O Hf Hf O O O Hf O O O O O Hf O Hf Hf Hf Hf O Hf O O O Hf O Hf In Nd Nd Nd O O O O Nd O O O O Nd O Nd O O O In", "tags": "10100010110100101111011010000011100011111111101011110000100000100001011122112221211122111112122221211212212122121111121221112222222111121112222111111111111111111111", "positions_angstrom": [[8.477, 8.647, 9.947], [10.096, 2.97, 5.94], [9.993, 0.581, 10.574], [10.276, 7.886, 8.064], [8.275, 9.634, 7.42], [0.673, 5.413, 7.182], [7.925, 3.589, 10.262], [6.567, 9.819, 5.275], [1.318, 6.383, 9.615], [10.035, 10.441, 12.064], [7.968, 6.648, 6.289], [0.803, 9.744, 14.972], [10.433, 0.871, 7.485], [6.603, 4.826, 8.282], [6.348, 6.638, 12.119], [10.237, 1.318, 5.93], [4.703, 1.733, 13.121], [2.052, 5.71, 15.49], [9.939, 9.424, 15.933], [1.408, 5.126, 10.607], [8.426, 7.992, 5.434], [3.229, 1.876, 11.078], [9.013, 3.911, 15.369], [3.906, 7.888, 7.84], [5.59, 5.539, 13.021], [9.047, 0.356, 5.306], [1.273, 0.52, 8.316], [5.052, 3.951, 6.46], [8.095, 9.594, 5.808], [8.754, 8.41, 8.372], [5.312, 4.031, 10.573], [4.881, 8.935, 10.535], [3.113, 2.6, 9.584], [2.573, 0.771, 5.776], [4.541, 2.48, 6.911], [5.128, 10.182, 5.941], [3.91, 8.478, 9.34], [2.367, 9.422, 14.362], [7.519, 9.925, 10.43], [7.316, 7.475, 13.106], [6.672, 4.614, 9.939], [5.272, 7.668, 11.427], [3.701, 0.806, 12.272], [2.563, 4.085, 10.011], [2.491, 0.263, 13.294], [2.347, 10.496, 7.212], [8.485, 0.624, 9.928], [4.578, 6.407, 7.691], [9.496, 3.49, 9.959], [10.376, 4.624, 10.701], [7.068, 5.961, 10.802], [10.242, 2.191, 10.673], [7.896, 7.128, 7.858], [5.435, 1.147, 6.622], [3.135, 2.264, 6.115], [9.962, 4.317, 6.903], [8.731, 9.6, 14.783], [4.354, 2.448, 8.517], [2.32, 7.533, 7.601], [6.473, 6.124, 5.932], [8.878, 5.3, 6.179], [1.109, 0.936, 5.095], [6.078, 9.735, 9.744], [0.96, 6.769, 8.076], [9.624, 3.639, 8.35], [4.681, 8.892, 6.826], [5.628, 5.337, 7.083], [1.877, 1.917, 8.838], [3.78, 10.468, 5.017], [4.176, 9.992, 11.518], [9.874, 0.208, 16.902], [0.652, 10.328, 9.66], [5.85, 5.665, 21.973], [7.105, 2.163, 23.554], [1.063, 2.098, 19.918], [8.601, 4.055, 18.756], [8.574, 5.667, 22.159], [5.851, 2.164, 21.972], [5.813, 0.414, 23.929], [5.88, 5.316, 16.43], [5.812, 7.42, 23.928], [4.8, 0.39, 20.322], [7.544, 4.561, 15.47], [2.141, 3.856, 20.303], [0.558, 3.916, 23.921], [9.69, 7.415, 22.447], [4.719, 9.028, 18.064], [4.725, 7.382, 20.351], [7.796, 2.238, 18.406], [5.865, 9.128, 19.741], [8.819, 8.782, 12.949], [7.107, 9.162, 23.554], [2.193, 0.504, 19.844], [3.326, 2.166, 22.168], [5.854, 9.16, 21.971], [9.688, 3.915, 22.446], [0.559, 0.415, 23.921], [9.71, 3.801, 16.899], [8.575, 9.164, 22.16], [7.166, 4.04, 20.122], [10.306, 4.574, 14.647], [4.438, 7.418, 22.459], [5.127, 7.011, 15.949], [8.255, 7.413, 23.977], [3.0, 3.915, 23.981], [1.822, 9.174, 17.926], [5.812, 3.918, 23.929], [4.704, 4.014, 20.39], [8.253, 3.915, 23.973], [1.85, 9.164, 23.554], [1.998, 5.202, 18.054], [0.558, 7.415, 23.921], [7.372, 9.065, 17.832], [7.236, 7.423, 19.891], [5.984, 5.788, 19.876], [4.786, 2.339, 18.406], [6.16, 2.029, 19.867], [0.601, 5.659, 21.965], [10.036, 3.697, 20.157], [1.852, 5.663, 23.553], [7.107, 5.665, 23.554], [9.786, 5.89, 18.918], [10.119, 0.638, 20.146], [7.189, 0.244, 19.967], [9.688, 0.416, 22.448], [3.323, 9.168, 22.168], [2.999, 0.416, 23.983], [3.324, 5.667, 22.167], [0.598, 2.163, 21.966], [8.254, 0.414, 23.976], [4.439, 0.416, 22.46], [1.694, 2.58, 15.155], [1.006, 5.527, 19.866], [1.089, 9.266, 19.765], [8.62, 7.48, 18.316], [4.44, 3.918, 22.457], [5.575, 0.683, 16.192], [1.243, 4.085, 16.306], [1.909, 2.613, 18.005], [0.6, 9.16, 21.966], [8.571, 2.164, 22.16], [1.852, 2.165, 23.553], [2.998, 7.415, 23.982], [3.522, 3.851, 18.781], [8.694, 0.245, 18.586], [3.427, 0.479, 17.605], [6.219, 2.257, 14.894], [4.068, 4.116, 12.425], [4.828, 3.848, 15.729], [9.725, 7.972, 16.599], [7.369, 9.922, 12.007], [7.336, 5.634, 17.982], [0.23, 1.511, 13.912], [3.422, 9.516, 15.573], [2.43, 8.022, 13.66], [4.724, 5.444, 18.193], [1.974, 5.363, 12.108], [3.035, 7.353, 17.255], [1.712, 7.344, 19.963], [6.097, 9.082, 15.855], [10.144, 7.429, 12.953], [9.712, 8.697, 19.391], [8.742, 2.442, 14.713], [1.131, 6.388, 13.76]]}, "structure_after_r2SCAN": {"cell_angstrom": [10.5, 10.5, 29.0], "elements": "O O Si O O O O O O O Si O O O Si Si O O Si Si O O Si Si O O Si O Si Si O Si Si Si Si Si O Si Si O Si O Si O O O O O Si O O O O O O Si O O O O O O O Si O O Si O O O O O O Hf Hf Hf O O O Hf O O O O O Hf O O O Hf Hf Hf O O O Hf O O O O O Hf O O O O O O O Hf O O O O Hf O Hf O O Hf Hf O O O Hf O O O O O Hf O Hf Hf Hf Hf O Hf O O O Hf O Hf In Nd Nd Nd O O O O Nd O O O O Nd O Nd O O O In", "tags": "10100010110100101111011010000011100011111111101011110000100000100001011122112221211122111112122221211212212122121111121221112222222111121112222111111111111111111111", "positions_angstrom": [[8.571, 8.729, 9.985], [10.096, 2.97, 5.94], [10.021, 0.694, 10.438], [10.276, 7.886, 8.064], [8.275, 9.634, 7.42], [0.673, 5.413, 7.182], [7.945, 3.72, 10.318], [6.567, 9.819, 5.275], [1.297, 6.515, 9.624], [10.138, 10.564, 11.915], [7.968, 6.648, 6.289], [1.296, 9.554, 14.301], [10.433, 0.871, 7.485], [6.603, 4.826, 8.282], [6.458, 6.778, 12.09], [10.237, 1.318, 5.93], [5.071, 1.944, 12.714], [2.818, 5.78, 14.65], [10.465, 9.313, 15.246], [1.493, 5.142, 10.406], [8.426, 7.992, 5.434], [3.189, 2.251, 11.057], [9.582, 4.054, 14.598], [3.906, 7.888, 7.84], [5.845, 5.705, 13.136], [9.047, 0.356, 5.306], [1.273, 0.52, 8.316], [5.052, 3.951, 6.46], [8.095, 9.594, 5.808], [8.754, 8.41, 8.372], [5.306, 4.176, 10.65], [4.988, 9.011, 10.422], [3.08, 2.736, 9.48], [2.573, 0.771, 5.776], [4.541, 2.48, 6.911], [5.128, 10.182, 5.941], [3.968, 8.403, 9.358], [2.87, 9.42, 13.724], [7.54, 10.054, 10.334], [7.563, 7.585, 12.978], [6.642, 4.697, 9.956], [5.419, 7.934, 11.543], [3.958, 1.101, 11.952], [2.459, 4.216, 9.481], [2.85, 0.428, 12.969], [2.347, 10.496, 7.212], [8.513, 0.714, 9.786], [4.578, 6.407, 7.691], [9.508, 3.588, 9.957], [10.45, 4.695, 10.646], [7.047, 6.102, 10.728], [10.276, 2.274, 10.576], [7.896, 7.128, 7.858], [5.435, 1.147, 6.622], [3.135, 2.264, 6.115], [9.962, 4.317, 6.903], [9.145, 9.479, 14.259], [4.354, 2.448, 8.517], [2.32, 7.533, 7.601], [6.473, 6.124, 5.932], [8.878, 5.3, 6.179], [1.109, 0.936, 5.095], [6.218, 9.648, 9.529], [0.96, 6.769, 8.076], [9.624, 3.639, 8.35], [4.681, 8.892, 6.826], [5.628, 5.337, 7.083], [1.893, 1.871, 8.866], [3.78, 10.468, 5.017], [4.378, 10.366, 11.055], [10.488, 0.242, 16.03], [0.631, 10.302, 9.612], [6.488, 5.756, 21.068], [7.743, 2.254, 22.65], [1.692, 2.198, 19.005], [9.182, 4.141, 17.89], [9.211, 5.758, 21.255], [6.489, 2.254, 21.068], [6.451, 0.505, 23.024], [6.364, 5.439, 15.38], [6.449, 7.511, 23.024], [5.426, 0.477, 19.418], [8.073, 4.584, 14.688], [2.767, 3.933, 19.393], [1.196, 4.006, 23.016], [10.327, 7.506, 21.543], [5.365, 9.15, 17.258], [5.326, 7.453, 19.427], [8.387, 2.302, 17.542], [6.528, 9.216, 18.893], [9.097, 8.741, 12.376], [7.745, 9.253, 22.65], [2.829, 0.618, 18.975], [3.963, 2.257, 21.264], [6.491, 9.251, 21.066], [10.326, 4.006, 21.542], [1.197, 0.506, 23.017], [10.287, 3.727, 16.094], [9.213, 9.255, 21.256], [7.774, 4.119, 19.258], [10.789, 5.028, 14.125], [5.075, 7.509, 21.554], [5.652, 7.218, 15.294], [8.892, 7.504, 23.073], [3.638, 4.006, 23.076], [2.422, 9.321, 17.071], [6.45, 4.008, 23.025], [5.314, 4.11, 19.477], [8.89, 4.006, 23.068], [2.488, 9.255, 22.65], [2.616, 5.324, 17.201], [1.196, 7.506, 23.017], [8.026, 9.142, 17.008], [7.845, 7.481, 19.1], [6.568, 5.853, 18.95], [5.402, 2.399, 17.534], [6.777, 2.114, 18.981], [1.239, 5.75, 21.06], [10.649, 3.771, 19.266], [2.489, 5.754, 22.648], [7.744, 5.756, 22.649], [10.39, 5.935, 18.065], [10.762, 0.711, 19.235], [7.829, 0.337, 19.143], [10.326, 0.507, 21.544], [3.961, 9.259, 21.264], [3.637, 0.507, 23.079], [3.962, 5.758, 21.262], [1.236, 2.254, 21.062], [8.892, 0.505, 23.071], [5.077, 0.507, 21.555], [2.257, 2.942, 14.189], [1.63, 5.612, 18.984], [1.708, 9.366, 18.891], [9.189, 7.506, 17.554], [5.077, 4.009, 21.553], [6.196, 0.766, 15.382], [1.802, 4.278, 15.525], [2.516, 2.7, 17.069], [1.238, 9.251, 21.062], [9.209, 2.255, 21.256], [2.49, 2.256, 22.648], [3.635, 7.506, 23.077], [4.156, 3.917, 17.856], [9.298, 0.337, 17.741], [4.129, 0.522, 16.811], [6.881, 2.312, 14.09], [4.136, 4.231, 12.701], [5.314, 3.841, 14.928], [10.397, 7.865, 15.898], [7.41, 10.093, 11.913], [7.9, 5.727, 17.102], [0.702, 1.36, 13.65], [3.993, 9.449, 14.859], [2.879, 8.191, 12.726], [5.32, 5.494, 17.262], [2.258, 5.279, 11.797], [3.741, 7.479, 16.626], [2.362, 7.434, 19.034], [6.708, 9.159, 15.037], [10.467, 7.482, 12.377], [10.329, 8.732, 18.598], [9.366, 2.637, 13.832], [1.566, 6.64, 13.199]]}, "notes_on_the_results": {"known_limit": "Where our DFT code holds a lanthanide's 4f shell in the core, it uses pslibrary's PAW files with an added f projector. That projector was set by agreement with VASP, so a repeat in VASP isn't wholly independent. "}, "run_times": ["melt and quench of 2 cells with the learned potential PET-MAD, 64 runs (164 atoms): 2,383 to 6,488 s each on 4 vCPUs (AMD EPYC, Intel Xeon).", "r²SCAN relaxation in our DFT code, 128 runs (164 atoms): 178 to 1,226 s each on 16 vCPUs (AMD EPYC, Intel Xeon).", "HSE06 single point in our DFT code, 4 runs (164 atoms): 500 to 1,017 s each on 16 vCPUs (AMD EPYC, Intel Xeon)."]}